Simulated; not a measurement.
{"formula": "Fe8Sn2B3", "space_group": "Pmmn", "property": "magnetic moments under pressure", "method": {"name": "r²SCAN, from cells of slightly less and more volume with the shape and atoms relaxed, at 0 K", "program": "dft", "known_error": "In our tests of r²SCAN on three strongly magnetic metals, the net moment's fall with pressure was within 12% of the measured one in two of them, but three times too small in YFe₂, and in 29 crystals whose d ln m/d ln V was 1 or more, another meta-GGA found no magnetic order in half, and typically differed by a factor of two in the rest."}, "notes": ["The values leave out spin–orbit coupling.", "The remaining notes are on the crystal's structure and ground state.", "r²SCAN puts the magnetic metals Cr, Fe and Co too low in energy beside many of their compounds, so one that has been made can seem unstable, most of all where that element is among its competing phases. r²SCAN puts grey tin, the reference for Sn, about 0.1 eV per atom too far below white tin, the metal (against the real difference in Mehl et al., arXiv:2010.07168). So a metal's formation energy can be about 0.1 eV too high for each Sn atom, as our fit to measured intermetallics also finds, with a wide scatter. That changes its energy above the hull only where elemental Sn is a competing phase.", "r²SCAN can give a metal moments that are too large, or that the real one lacks, and can choose the wrong order."], "caution": "The crystal's structure or ground state is in some doubt; see the notes after the results.", "values": {"log_moment_slope_with_log_volume": 0.79, "hydrostatic_bulk_modulus_GPa": 148}, "structure": {"origin_choice": 2, "cell": {"a": 2.965, "b": 14.987, "c": 6.792}, "sites": [["Fe", "2a", 0.25, 0.25, 0.1332], ["Fe", "2b", 0.25, 0.75, 0.2953], ["Fe", "4e", 0.25, 0.0357, 0.2523], ["Fe", "4e", 0.25, 0.111, 0.6282], ["Fe", "4e", 0.25, 0.664, 0.64], ["Sn", "4e", 0.25, 0.6159, 0.0305], ["B", "2a", 0.25, 0.25, 0.4819], ["B", "4e", 0.25, 0.5301, 0.5301]], "relaxed_in": "r²SCAN", "starting_structure": "a guess, made by putting other elements into a known structure and scaling its cell"}, "ground_state": {"method": "r²SCAN", "program": "dft", "energy_above_hull_meV_per_atom": 127, "magnetic_order": "ferromagnetic"}, "notes_on_the_results": {"notes": ["With 2% less and more volume (steps of 0.02 in ln V), and the shape and atoms relaxed, in the same magnetic order, the pressure changes by +3.13 and −2.79 GPa, which is a bulk modulus of 148 GPa. Each 1% of volume changes a by 0.28%, b by 0.23% and c by 0.49%.", "The integral of the spin density's size, which is 1.62 μB per atom, changes by −1.59% when squeezed and by +1.58% when stretched, so d ln m/d ln V is 0.79. The net moment changes by −0.270 and +0.269 μB per formula unit.", "The remaining notes are on the crystal's structure and ground state.", "The crystal's relaxation moved far from the starting structure."]}, "run_times": {"this_property": ["r²SCAN relaxation in a fixed cell, 6 runs (26 atoms, 324 k-points, spin-polarised): from 61 s (2 steps) to 1.8 min (5 steps) on 16 vCPUs (AMD EPYC), summing to 8.4 min."]}}